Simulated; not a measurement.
{"formula": "Y2IrSi2", "space_group": "C2/m", "property": "relaxed structure and formation energy", "method": {"name": "r²SCAN", "program": "dft", "known_error": "On alloys and other crystals with few anions or none in our tests, it missed measured formation enthalpies by 0.05 eV per atom and volumes by 1.5% on average. Its competing phases and elements may have used one too. Put on one zero, their energies agreed within 0.13 meV per atom in nine of ten, but about one magnetic run in fifty ended in another state."}, "notes": ["A learned potential took the relaxation's first steps, and DFT finished it. No distortion of lower symmetry was looked for, except any that an order of spins or orbitals brings, so the crystal may be unstable against one.", "The values with spin–orbit coupling rest on a further run, with no atom moved and the spins started along c. All the others leave it out.", "The hull is built from a list of measured and predicted phases of these elements, in the same method. Most of those were relaxed by a learned potential and then loosely by DFT, which in a few left the potential's cell as it was.", "In our tests the cohesive energies of 22 transition metals missed by 0.4 eV per atom on average, and a compound carries its elements' errors in proportion.", "The states at the Fermi level are averaged over about 0.1 eV.", "A label such as Y1 counts that element's sites, in the structure's order.", "The formation energy is relative to hcp Y (ferromagnetic in r²SCAN, unlike the real metal; the moments lower that metal by about 40 meV per Y atom), fcc Ir and diamond Si.", "Our list of phases has no other structure of this formula, so none was compared.", "r²SCAN can give a metal moments that are too large, or that the real one lacks, and can choose the wrong order."], "structure": {"cell": {"a": 10.656, "b": 4.197, "c": 10.041, "beta": 119.28}, "sites": [["Y", "4i", 0.0067, 0, 0.1793], ["Y", "4i", 0.1854, 0, 0.6041], ["Ir", "4i", 0.2725, 0, 0.1223], ["Si", "4i", 0.3556, 0, 0.9346], ["Si", "4i", 0.4951, 0, 0.6251]], "relaxed_in": "r²SCAN", "before_relaxation": {"source": "a calculated one, made by putting other elements into a structure from the Materials Project or the Crystallography Open Database and relaxing it with the learned potential PET-OMat", "space_group": "C2/m", "cell": {"a": 10.666, "b": 4.226, "c": 10.01, "beta": 119.14}, "sites": [["Y", "4i", 0.008, 0, 0.1804], ["Y", "4i", 0.1839, 0, 0.6063], ["Ir", "4i", 0.2703, 0, 0.1242], ["Si", "4i", 0.3581, 0, 0.9368], ["Si", "4i", 0.4936, 0, 0.6247]]}}, "values": {"formation_energy_eV_per_atom": -1.046, "energy_above_hull_meV_per_atom": 0, "cohesive_energy_eV_per_atom": 5.99, "band_gap_eV": 0.0, "states_at_fermi_level_per_eV_per_atom": 0.36, "unenhanced_sommerfeld_coefficient_mJ_per_K2_per_mol_of_atoms": 0.85, "density_g_per_cm3": 7.23, "volume_Å3_per_atom": 19.58, "magnetic_order": "ferromagnetic", "kind_of_order_is_decided_in_this_method": true, "net_moment_μB_per_formula_unit": 0.6, "formation_energy_with_spin_orbit_eV_per_atom": -1.041, "band_gap_with_spin_orbit_eV": 0.0, "states_at_fermi_level_with_spin_orbit_per_eV_per_atom": 0.38, "dimensions_of_bonding": 3, "is_polar": false, "nearest_neighbours_Å": {"Ir–Si": 2.41, "Y–Si": 2.88}, "neighbours": {"Y1": "7 Si at 2.88 to 3.45 Å, 4 Ir (1 at 3.03, 2 at 3.09 and 1 at 3.15 Å) and 5 Y at 3.53 to 3.73 Å", "Y2": "6 Si at 2.90 to 3.20 Å, 2 Ir at 3.31 Å and 7 Y at 3.45 to 3.73 Å", "Ir": "4 Si (2 at 2.41, 1 at 2.44 and 1 at 2.53 Å), 6 Y at 3.03 to 3.31 Å and 2 Ir at 3.08 Å", "Si1": "3 Ir (2 at 2.41 and 1 at 2.44 Å), 1 Si at 2.69 Å and 5 Y (1 at 2.90, 2 at 3.03 and 2 at 3.08 Å) [1 more Y at 3.45 Å]", "Si2": "1 Ir at 2.53 Å, 1 Si at 2.57 Å (Ir–Si–Si 119°) and 7 Y at 2.88 to 3.20 Å"}, "lowest_mixture_of_other_formulas": [{"formula": "Y3IrSi3", "space_group": "C2/m", "share_of_atoms": 0.7, "formation_energy_eV_per_atom": -1.004, "structure_is_by_analogy": true}, {"formula": "YIrSi", "space_group": "Pnma", "share_of_atoms": 0.3, "formation_energy_eV_per_atom": -1.143, "structure_is_from": "the Materials Project"}], "energy_above_that_mixture_meV_per_atom": 0}, "notes_on_the_results": {"notes": ["The relaxed crystal is itself among the listed phases, one built by analogy with a form of Y₂RhSi₂."]}, "run_times": {"relaxation_and_ground_state": ["The learned potential PET-MAD, first guess at the structure, which DFT may not use (10 atoms): 12 s on 4 vCPUs (AMD EPYC).", "r²SCAN single point, 2 runs (10 atoms): 14 s (160 k-points, light settings) and 19 s (72 k-points, spin-polarised) on 4 vCPUs (AMD EPYC).", "r²SCAN single point, 16 runs (spin-polarised): from 9 s (10 atoms, 160 k-points, light settings) to 61 s (40 atoms, 40 k-points, light settings) on 16 vCPUs (AMD EPYC), summing to 6.7 min.", "r²SCAN relaxation (10 atoms, 225 k-points, spin-polarised, 7 steps): 21 s on 16 vCPUs (AMD EPYC).", "r²SCAN single point with band energies (10 atoms, 576 k-points, bands at 386 k-points, spin-polarised): 34 s on 16 vCPUs (AMD EPYC).", "r²SCAN single point with density of states (10 atoms, 108 k-points, 864-point k-mesh for the density of states, spin-polarised): 22 s on 16 vCPUs (AMD EPYC).", "r²SCAN+SOC single point with density of states (10 atoms, 108 k-points, 864-point k-mesh for the density of states): 2.5 min on 16 vCPUs (AMD EPYC).", "Together these used 2.8 vCPU-hours."]}}